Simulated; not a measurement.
{"formula": "Y2NiIrGa4", "space_group": "Amm2", "property": "orbital make-up of the electronic states", "method": {"name": "r²SCAN, with Löwdin's projections of the states", "program": "our DFT code", "known_error": "In our tests on 61 crystals, our DFT code and VASP agreed within 0.05 eV on a centre and 1 point on a share nine times in ten, but another choice of orbitals often changes a share by 10 to 60% of itself, and typically moves a centre by 0.1 eV, or by 0.3 for an early metal's d and 0.7 for a metal's p."}, "notes": ["Our DFT code projects the states on free atoms' orbitals, made orthogonal by Löwdin's method, and our own script averages over energy, so counts and shares are approximate.", "A shell's centre is the mean energy of the middle 80% of its filled states, over all its element's atoms, and its marks are the means around their 10% and 90% points. Its count includes its share of the bonds, so a formally empty shell has one too.", "Energies are from the Fermi level, and states are counted down to −12 eV, or −17 for Y 4d, Ga 4s and Ga 4p. A shell may have gaps between its marks, so its centre is a mean and needn't be a level. Weight in a distant band can pull a mark far out, and the centre too.", "Densities of states are of both spins, and are converged to about 5%, except beside narrow peaks and in dips. Those at the Fermi level are averaged over about 0.1 eV, so beside a steep edge they take in its tail.", "The rest of the states lies in shells that aren't named, such as most elements' outer s, or in no orbital, as between the atoms. Most metals' empty p shells aren't projected on, so their neighbours' counts and shares take in part of that weight.", "The d shell of Y is wide enough to take in part of the neighbours' states, so its weight in the filled states and at the Fermi level can be too high.", "These states are calculated without spin–orbit coupling, which would split Ir 5d."], "values": {"filled_shells": {"Y 4d": {"electrons_per_atom": 2.1, "centre_eV": -2.55, "lower_mark_eV": -6.9, "upper_mark_eV": -0.3}, "Ni 3d": {"electrons_per_atom": 8.8, "centre_eV": -1.84, "lower_mark_eV": -2.8, "upper_mark_eV": -0.9}, "Ir 5d": {"electrons_per_atom": 8.0, "centre_eV": -2.78, "lower_mark_eV": -4.7, "upper_mark_eV": -1.1}, "Ga 4s": {"electrons_per_atom": 1.1, "centre_eV": -6.69, "lower_mark_eV": -9.1, "upper_mark_eV": -2.4}, "Ga 4p": {"electrons_per_atom": 2.2, "centre_eV": -2.99, "lower_mark_eV": -7.1, "upper_mark_eV": -0.5}}, "states_at_the_fermi_level_per_eV_per_atom": 0.47, "mean_states_per_eV_per_atom_in_ranges_from_the_fermi_level": {"−1.5 to 0 eV": 0.69, "−0.3 to 0 eV": 0.61, "0 to 0.3 eV": 0.41, "0 to 1.5 eV": 0.32}, "shares_at_the_fermi_level_percent": {"Ga 4p": 35, "Y 4d": 34, "Ni 3d": 11, "Ir 5d": 11, "Ga 4s": 3, "the rest": 6}, "states_at_the_fermi_level_per_eV_per_atom_of_its_element": {"Y 4d": 0.63, "Ni 3d": 0.42, "Ir 5d": 0.4, "Ga 4s": 0.031, "Ga 4p": 0.33}}, "structure": {"cell": {"a": 6.728, "b": 4.15, "c": 10.185}, "sites": [["Y", "2a", 0, 0, 0], ["Y", "2b", 0.5, 0, 0.1467], ["Ni", "2a", 0, 0, 0.2823], ["Ir", "2b", 0.5, 0, 0.862], ["Ga", "4c", 0.1877, 0, 0.7152], ["Ga", "4c", 0.2961, 0, 0.4273]], "relaxed_in": "r²SCAN", "starting_structure": "a calculated one from the Open Quantum Materials Database"}, "ground_state": {"method": "r²SCAN", "program": "our DFT code", "energy_above_hull_meV_per_atom": 15, "magnetic_order": "none"}, "notes_on_the_results": {"notes": ["Within 1.5 eV of the Fermi level the density of states, per eV and atom and averaged over about 0.1 eV, is highest (0.98) at the lower end of that range. Within 1.5 eV of the Fermi level it is lowest (0.24) at +0.65 eV."]}, "run_times": {"this_property": ["Our DFT code, r²SCAN single point with density of states (8 atoms, 486 k-points, 2,890-point k-mesh for the density of states): 59 s on 16 vCPUs (AMD EPYC)."]}}